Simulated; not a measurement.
{"formula": "CuPdSbS3", "space_group": "P2_12_12_1", "property": "point defect", "of": {"defect": "interstitial S"}, "method": {"name": "HSE06 supercell at one k-point, with the atoms held where r²SCAN left them after a search in PBEsol, and corrected for its size", "program": "VASP 6.6.1, with our DFT code for the band gap and the permittivities, and pydefect 0.10.1 for the correction"}, "notes": ["Charges from 0 to −2 were calculated, in a supercell of 96 atoms whose images lie 12.6 Å apart. There, at one mean-value k-point, away from Γ, VASP relaxed eight defect structures with PBEsol, and then, with r²SCAN, the best at each charge that the defect held. A relaxation stops, often at its first step in the second functional, once it is predicted to gain under 4 meV more in the first or 8 meV in the second, and that gain is counted. One that runs out of steps may have up to 50 meV left. The size correction (after Kumagai and Oba) uses a static permittivity of 20 to 29 by axis.", "Only its likeliest places were calculated, so a lower one may have been missed. Only the nearest neighbours are listed, so longer bonds may be left out.", "The remaining notes are on the crystal's structure and ground state.", "r²SCAN puts Cu's and Ag's filled d levels too high, so such a compound's gap is typically 0.6 to 1.1 eV too narrow, and can close."], "values": {"host_band_gap_eV": 1.34, "stable_charges": [0], "further_charges_may_be_stable": true, "transition_levels": []}, "structure": {"cell": {"a": 5.013, "b": 7.557, "c": 12.714}, "sites": [["Cu", "4a", 0.0266, 0.1184, 0.4361], ["Pd", "4a", 0.0059, 0.6303, 0.7508], ["Sb", "4a", 0.0417, 0.1241, 0.1278], ["S", "4a", 0.2203, 0.1284, 0.9134], ["S", "4a", 0.2284, 0.6295, 0.9161], ["S", "4a", 0.2491, 0.379, 0.7054]], "relaxed_in": "r²SCAN", "starting_structure": "a calculated one from the Open Quantum Materials Database"}, "ground_state": {"method": "r²SCAN", "program": "our DFT code", "energy_above_hull_meV_per_atom": 0, "magnetic_order": "none"}, "notes_on_the_results": {"notes": ["VASP then ran HSE06 on three of the defect's structures and on the perfect cell, with the atoms held. Those are the states that were stable in r²SCAN or might become so, and the hybrid hasn't tested any other charge. The valence-band top is the perfect cell's highest level, moved by r²SCAN's step from its k-point to the true top, and the gap of 1.3 eV is HSE06's by our DFT code. These values leave out spin–orbit coupling, which narrows the ground state's gap by 0.03 eV.", "The defect is neutral at every Fermi level, with no level found in the gap. No positive state was found to be stable in the gap. No negative state was found to be stable in the gap (though the crossing (0/−1) lies only 0.04 eV inside the conduction band).", "Counting from the valence-band top, the study from r²SCAN's energies, in the same gap, has no level in the gap.", "At a charge of 0, it has 1 S at 2.02 Å, and one S atom has moved 0.7 Å away from it.", "No run was made at a positive charge, since the search stops where PBEsol shows no level of the defect's own for more holes, so such a state isn't ruled out."], "on_the_method": {"known_error": "This sort of defect wasn't checked systematically, but donors' levels deeper than 0.1 eV were 0.3 eV from measured ones on average, and anion vacancies' 0.5 eV."}}, "run_times": {"this_property": ["Our DFT code, r²SCAN single point (24 atoms, 24 k-points): 25 s on 4 vCPUs (Intel Xeon 6975P-C).", "Our DFT code, HSE06 single point with band energies (24 atoms, 54 k-points, bands at 3 k-points): 5.2 min on 32 vCPUs (Intel Xeon).", "Our DFT code, r²SCAN single point with band energies (24 atoms, 48 k-points, bands at 4 k-points): 47 s on 4 vCPUs (Intel Xeon).", "Our DFT code, r²SCAN DFPT Γ-point phonons, permittivity and Born charges with their ground state (24 atoms, 96 k-points, further k-points of its own for the field's response): 9.1 min on 16 vCPUs (Intel Xeon).", "pydefect, finite-size charge corrections, 7 runs: 2 to 4 s each on 4 vCPUs, summing to 18 s.", "Its runs, timed or not, include those on the perfect crystal, and the semilocal search for the defect's structures."]}}